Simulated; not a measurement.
{"series": "on hydroxylated bixbyite In₂O₃(111), with 3.4 bridging OH per nm²: MMe₃ binds at O–H and loses Me as CH₄", "what_changes": "the central atom M", "about": "These values are gathered from the members' own records, and the series may have further members that aren't given here. A pair of members is compared in the methods that have both. The methods disagree on it if two put it in opposite orders, each by more than any stated margin, and it's otherwise too close to tell if one is within that margin. Signs are counted likewise. A percentage is null where the mean size is within the margin. Agreement between methods doesn't show that they're right.", "quantities": [{"quantity": "the barrier from the lowest earlier minimum on the surface to the saddle, in eV", "methods_and_checks": ["Plane-wave PAW DFT on slabs in the DFT code, with no zero-point terms. A learned potential proposed the structures, r²SCAN+rVV10 converged them, and any other method is a single point on those. This sort of step missed our check against measurements. Against 4 measured apparent activation energies, of silanes with silica's OH and of water with Al–CH₃, with zero-point terms added, r²SCAN+rVV10 was off by 0.27 eV on average (31% of their mean size), and too low in 2. On the same structures the error was 0.26 eV (30%) in HSE06-D3(BJ), 0.28 eV (33%) in rev-vdW-DF2, 0.48 eV (56%) in RPBE. Of 5 differences over 0.3 eV between those cases, r²SCAN+rVV10 had the right sign in 3, and was off by 0.45 eV (55%) on average. One reference was measured in supercritical CO₂, and one is our slope through two measured rates. No barrier of a metal precursor, or on a nitride, was checked. As a rough test of energies, one molecule's ligand exchanges in r²SCAN+rVV10 released this share of a whole cycle's measured heat, which includes the film's condensation: 72% for Al₂O₃. RPBE has no dispersion term, so can put a state that dispersion binds, as it does a large adsorbed molecule, far too high. The methods' agreement is therefore also counted without it."], "members": [{"member": "Ga", "note": "Its own record lists a doubt.", "r²SCAN+rVV10": 0.94, "HSE06-D3(BJ)": 1.05, "rev-vdW-DF2": 0.75, "RPBE": 0.64, "ωB97M-V": 1.18}, {"member": "In", "note": "Its own record lists a doubt. Its largest rise ends at a product far above its lowest.", "r²SCAN+rVV10": 0.78, "HSE06-D3(BJ)": 0.89, "rev-vdW-DF2": 0.59, "RPBE": 0.47, "ωB97M-V": 1.05}], "agreement": {"margin": 0.03, "all methods but RPBE": {"on_each_member's_sign": {"agree": 2, "disagree": 0}, "on_each_pair's_order": {"agree": 1, "disagree": 0}}, "all methods": {"on_each_member's_sign": {"agree": 2, "disagree": 0}, "on_each_pair's_order": {"agree": 1, "disagree": 0}}, "HSE06-D3(BJ) against r²SCAN+rVV10": {"on_each_member's_sign": {"agree": 2, "disagree": 0}, "on_each_pair's_order": {"agree": 1, "disagree": 0}, "mean_difference": 0.11, "mean_absolute_difference_as_percent_of_the_mean_size": 12.8, "mean_absolute_difference_in_changes_between_members_as_percent_of_their_mean_size": 0.0}, "rev-vdW-DF2 against r²SCAN+rVV10": {"on_each_member's_sign": {"agree": 2, "disagree": 0}, "on_each_pair's_order": {"agree": 1, "disagree": 0}, "mean_difference": -0.19, "mean_absolute_difference_as_percent_of_the_mean_size": 22.1, "mean_absolute_difference_in_changes_between_members_as_percent_of_their_mean_size": 0.0}, "ωB97M-V against r²SCAN+rVV10": {"on_each_member's_sign": {"agree": 2, "disagree": 0}, "on_each_pair's_order": {"agree": 1, "disagree": 0}, "mean_difference": 0.255, "mean_absolute_difference_as_percent_of_the_mean_size": 29.7, "mean_absolute_difference_in_changes_between_members_as_percent_of_their_mean_size": 18.8}, "RPBE against r²SCAN+rVV10": {"on_each_member's_sign": {"agree": 2, "disagree": 0}, "on_each_pair's_order": {"agree": 1, "disagree": 0}, "mean_difference": -0.305, "mean_absolute_difference_as_percent_of_the_mean_size": 35.5, "mean_absolute_difference_in_changes_between_members_as_percent_of_their_mean_size": 6.3}}}, {"quantity": "the largest rise on the whole way from the reactants to the products, any desorption included, in eV", "methods_and_checks": ["Plane-wave PAW DFT on slabs in the DFT code, with no zero-point terms. A learned potential proposed the structures, r²SCAN+rVV10 converged them, and any other method is a single point on those. This sort of step missed our check against measurements. Against 4 measured apparent activation energies, of silanes with silica's OH and of water with Al–CH₃, with zero-point terms added, r²SCAN+rVV10 was off by 0.27 eV on average (31% of their mean size), and too low in 2. On the same structures the error was 0.26 eV (30%) in HSE06-D3(BJ), 0.28 eV (33%) in rev-vdW-DF2, 0.48 eV (56%) in RPBE. Of 5 differences over 0.3 eV between those cases, r²SCAN+rVV10 had the right sign in 3, and was off by 0.45 eV (55%) on average. One reference was measured in supercritical CO₂, and one is our slope through two measured rates. No barrier of a metal precursor, or on a nitride, was checked. As a rough test of energies, one molecule's ligand exchanges in r²SCAN+rVV10 released this share of a whole cycle's measured heat, which includes the film's condensation: 72% for Al₂O₃. RPBE has no dispersion term, so can put a state that dispersion binds, as it does a large adsorbed molecule, far too high. The methods' agreement is therefore also counted without it."], "members": [{"member": "Ga", "note": "Its own record lists a doubt.", "r²SCAN+rVV10": 0.94, "HSE06-D3(BJ)": 1.05, "rev-vdW-DF2": 0.75, "RPBE": 0.69, "ωB97M-V": 1.18}, {"member": "In", "note": "Its own record lists a doubt. Its largest rise ends at a product far above its lowest.", "r²SCAN+rVV10": 0.79, "HSE06-D3(BJ)": 0.89, "rev-vdW-DF2": 0.65, "RPBE": 0.47, "ωB97M-V": 1.05}], "agreement": {"margin": 0.03, "all methods but RPBE": {"on_each_member's_sign": {"agree": 2, "disagree": 0}, "on_each_pair's_order": {"agree": 1, "disagree": 0}}, "all methods": {"on_each_member's_sign": {"agree": 2, "disagree": 0}, "on_each_pair's_order": {"agree": 1, "disagree": 0}}, "HSE06-D3(BJ) against r²SCAN+rVV10": {"on_each_member's_sign": {"agree": 2, "disagree": 0}, "on_each_pair's_order": {"agree": 1, "disagree": 0}, "mean_difference": 0.105, "mean_absolute_difference_as_percent_of_the_mean_size": 12.1, "mean_absolute_difference_in_changes_between_members_as_percent_of_their_mean_size": 6.7}, "rev-vdW-DF2 against r²SCAN+rVV10": {"on_each_member's_sign": {"agree": 2, "disagree": 0}, "on_each_pair's_order": {"agree": 1, "disagree": 0}, "mean_difference": -0.165, "mean_absolute_difference_as_percent_of_the_mean_size": 19.1, "mean_absolute_difference_in_changes_between_members_as_percent_of_their_mean_size": 33.3}, "ωB97M-V against r²SCAN+rVV10": {"on_each_member's_sign": {"agree": 2, "disagree": 0}, "on_each_pair's_order": {"agree": 1, "disagree": 0}, "mean_difference": 0.25, "mean_absolute_difference_as_percent_of_the_mean_size": 28.9, "mean_absolute_difference_in_changes_between_members_as_percent_of_their_mean_size": 13.3}, "RPBE against r²SCAN+rVV10": {"on_each_member's_sign": {"agree": 2, "disagree": 0}, "on_each_pair's_order": {"agree": 1, "disagree": 0}, "mean_difference": -0.285, "mean_absolute_difference_as_percent_of_the_mean_size": 32.9, "mean_absolute_difference_in_changes_between_members_as_percent_of_their_mean_size": 46.7}}}, {"quantity": "the saddle's energy from the gas, in eV", "methods_and_checks": ["Plane-wave PAW DFT on slabs in the DFT code, with no zero-point terms. A learned potential proposed the structures, r²SCAN+rVV10 converged them, and any other method is a single point on those. This sort of step missed our check against measurements. Against 4 measured apparent activation energies, of silanes with silica's OH and of water with Al–CH₃, with zero-point terms added, r²SCAN+rVV10 was off by 0.27 eV on average (31% of their mean size), and too low in 2. On the same structures the error was 0.26 eV (30%) in HSE06-D3(BJ), 0.28 eV (33%) in rev-vdW-DF2, 0.48 eV (56%) in RPBE. Of 5 differences over 0.3 eV between those cases, r²SCAN+rVV10 had the right sign in 3, and was off by 0.45 eV (55%) on average. One reference was measured in supercritical CO₂, and one is our slope through two measured rates. No barrier of a metal precursor, or on a nitride, was checked. As a rough test of energies, one molecule's ligand exchanges in r²SCAN+rVV10 released this share of a whole cycle's measured heat, which includes the film's condensation: 72% for Al₂O₃. RPBE has no dispersion term, so can put a state that dispersion binds, as it does a large adsorbed molecule, far too high. The methods' agreement is therefore also counted without it."], "members": [{"member": "Ga", "note": "Its own record lists a doubt.", "r²SCAN+rVV10": -0.6, "HSE06-D3(BJ)": -0.51, "rev-vdW-DF2": -0.39, "RPBE": 0.69, "ωB97M-V": -0.35}, {"member": "In", "note": "Its own record lists a doubt. Its largest rise ends at a product far above its lowest.", "r²SCAN+rVV10": -0.79, "HSE06-D3(BJ)": -0.7, "rev-vdW-DF2": -0.59, "RPBE": 0.43, "ωB97M-V": -0.51}], "agreement": {"margin": 0.03, "all methods but RPBE": {"on_each_member's_sign": {"agree": 2, "disagree": 0}, "on_each_pair's_order": {"agree": 1, "disagree": 0}}, "all methods": {"on_each_member's_sign": {"agree": 0, "disagree": 2}, "on_each_pair's_order": {"agree": 1, "disagree": 0}}, "HSE06-D3(BJ) against r²SCAN+rVV10": {"on_each_member's_sign": {"agree": 2, "disagree": 0}, "on_each_pair's_order": {"agree": 1, "disagree": 0}, "mean_difference": 0.09, "mean_absolute_difference_as_percent_of_the_mean_size": 12.9, "mean_absolute_difference_in_changes_between_members_as_percent_of_their_mean_size": 0.0}, "rev-vdW-DF2 against r²SCAN+rVV10": {"on_each_member's_sign": {"agree": 2, "disagree": 0}, "on_each_pair's_order": {"agree": 1, "disagree": 0}, "mean_difference": 0.205, "mean_absolute_difference_as_percent_of_the_mean_size": 29.5, "mean_absolute_difference_in_changes_between_members_as_percent_of_their_mean_size": 5.3}, "ωB97M-V against r²SCAN+rVV10": {"on_each_member's_sign": {"agree": 2, "disagree": 0}, "on_each_pair's_order": {"agree": 1, "disagree": 0}, "mean_difference": 0.265, "mean_absolute_difference_as_percent_of_the_mean_size": 38.1, "mean_absolute_difference_in_changes_between_members_as_percent_of_their_mean_size": 15.8}, "RPBE against r²SCAN+rVV10": {"on_each_member's_sign": {"agree": 0, "disagree": 2}, "on_each_pair's_order": {"agree": 1, "disagree": 0}, "mean_difference": 1.25, "mean_absolute_difference_as_percent_of_the_mean_size": 180.6, "mean_absolute_difference_in_changes_between_members_as_percent_of_their_mean_size": 36.8}}}, {"quantity": "the adsorption energy, in eV", "methods_and_checks": ["Plane-wave PAW DFT on slabs in the DFT code, with no zero-point terms. A learned potential proposed the structures, r²SCAN+rVV10 converged them, and any other method is a single point on those. This sort of step missed our check against measurements. Against 4 measured apparent activation energies, of silanes with silica's OH and of water with Al–CH₃, with zero-point terms added, r²SCAN+rVV10 was off by 0.27 eV on average (31% of their mean size), and too low in 2. On the same structures the error was 0.26 eV (30%) in HSE06-D3(BJ), 0.28 eV (33%) in rev-vdW-DF2, 0.48 eV (56%) in RPBE. Of 5 differences over 0.3 eV between those cases, r²SCAN+rVV10 had the right sign in 3, and was off by 0.45 eV (55%) on average. One reference was measured in supercritical CO₂, and one is our slope through two measured rates. No barrier of a metal precursor, or on a nitride, was checked. As a rough test of energies, one molecule's ligand exchanges in r²SCAN+rVV10 released this share of a whole cycle's measured heat, which includes the film's condensation: 72% for Al₂O₃. RPBE has no dispersion term, so can put a state that dispersion binds, as it does a large adsorbed molecule, far too high. The methods' agreement is therefore also counted without it."], "members": [{"member": "Ga", "note": "Its own record lists a doubt.", "r²SCAN+rVV10": -1.54, "HSE06-D3(BJ)": -1.56, "rev-vdW-DF2": -1.14, "RPBE": 0.06, "ωB97M-V": -1.54}, {"member": "In", "note": "Its own record lists a doubt. Its largest rise ends at a product far above its lowest.", "r²SCAN+rVV10": -1.56, "HSE06-D3(BJ)": -1.59, "rev-vdW-DF2": -1.18, "RPBE": -0.02, "ωB97M-V": -1.56}], "agreement": {"margin": 0.03, "all methods but RPBE": {"on_each_member's_sign": {"agree": 2, "disagree": 0}, "on_each_pair's_order": {"agree": 0, "disagree": 0, "too_close_to_tell": 1}}, "all methods": {"on_each_member's_sign": {"agree": 0, "disagree": 1, "too_close_to_tell": 1}, "on_each_pair's_order": {"agree": 0, "disagree": 0, "too_close_to_tell": 1}}, "HSE06-D3(BJ) against r²SCAN+rVV10": {"on_each_member's_sign": {"agree": 2, "disagree": 0}, "on_each_pair's_order": {"agree": 0, "disagree": 0, "too_close_to_tell": 1}, "mean_difference": -0.025, "mean_absolute_difference_as_percent_of_the_mean_size": 1.6, "mean_absolute_difference_in_changes_between_members_as_percent_of_their_mean_size": null}, "rev-vdW-DF2 against r²SCAN+rVV10": {"on_each_member's_sign": {"agree": 2, "disagree": 0}, "on_each_pair's_order": {"agree": 0, "disagree": 0, "too_close_to_tell": 1}, "mean_difference": 0.39, "mean_absolute_difference_as_percent_of_the_mean_size": 25.2, "mean_absolute_difference_in_changes_between_members_as_percent_of_their_mean_size": null}, "ωB97M-V against r²SCAN+rVV10": {"on_each_member's_sign": {"agree": 2, "disagree": 0}, "on_each_pair's_order": {"agree": 0, "disagree": 0, "too_close_to_tell": 1}, "mean_difference": 0.0, "mean_absolute_difference_as_percent_of_the_mean_size": 0.0, "mean_absolute_difference_in_changes_between_members_as_percent_of_their_mean_size": null}, "RPBE against r²SCAN+rVV10": {"on_each_member's_sign": {"agree": 0, "disagree": 1, "too_close_to_tell": 1}, "on_each_pair's_order": {"agree": 0, "disagree": 0, "too_close_to_tell": 1}, "mean_difference": 1.57, "mean_absolute_difference_as_percent_of_the_mean_size": 101.3, "mean_absolute_difference_in_changes_between_members_as_percent_of_their_mean_size": null}}}, {"quantity": "the reaction energy, in eV", "methods_and_checks": ["Plane-wave PAW DFT on slabs in the DFT code, with no zero-point terms. A learned potential proposed the structures, r²SCAN+rVV10 converged them, and any other method is a single point on those. This sort of step missed our check against measurements. Against 4 measured apparent activation energies, of silanes with silica's OH and of water with Al–CH₃, with zero-point terms added, r²SCAN+rVV10 was off by 0.27 eV on average (31% of their mean size), and too low in 2. On the same structures the error was 0.26 eV (30%) in HSE06-D3(BJ), 0.28 eV (33%) in rev-vdW-DF2, 0.48 eV (56%) in RPBE. Of 5 differences over 0.3 eV between those cases, r²SCAN+rVV10 had the right sign in 3, and was off by 0.45 eV (55%) on average. One reference was measured in supercritical CO₂, and one is our slope through two measured rates. No barrier of a metal precursor, or on a nitride, was checked. As a rough test of energies, one molecule's ligand exchanges in r²SCAN+rVV10 released this share of a whole cycle's measured heat, which includes the film's condensation: 72% for Al₂O₃. RPBE has no dispersion term, so can put a state that dispersion binds, as it does a large adsorbed molecule, far too high. The methods' agreement is therefore also counted without it."], "members": [{"member": "Ga", "note": "Its own record lists a doubt.", "r²SCAN+rVV10": -2.15, "HSE06-D3(BJ)": -2.19, "rev-vdW-DF2": -1.93, "RPBE": -1.34, "ωB97M-V": -2.05}, {"member": "In", "note": "Its own record lists a doubt. Its largest rise ends at a product far above its lowest.", "r²SCAN+rVV10": -2.13, "HSE06-D3(BJ)": -2.14, "rev-vdW-DF2": -1.93, "RPBE": -1.34, "ωB97M-V": -2.01}], "agreement": {"margin": 0.03, "all methods but RPBE": {"on_each_member's_sign": {"agree": 2, "disagree": 0}, "on_each_pair's_order": {"agree": 0, "disagree": 0, "too_close_to_tell": 1}}, "all methods": {"on_each_member's_sign": {"agree": 2, "disagree": 0}, "on_each_pair's_order": {"agree": 0, "disagree": 0, "too_close_to_tell": 1}}, "HSE06-D3(BJ) against r²SCAN+rVV10": {"on_each_member's_sign": {"agree": 2, "disagree": 0}, "on_each_pair's_order": {"agree": 0, "disagree": 0, "too_close_to_tell": 1}, "mean_difference": -0.025, "mean_absolute_difference_as_percent_of_the_mean_size": 1.2, "mean_absolute_difference_in_changes_between_members_as_percent_of_their_mean_size": null}, "rev-vdW-DF2 against r²SCAN+rVV10": {"on_each_member's_sign": {"agree": 2, "disagree": 0}, "on_each_pair's_order": {"agree": 0, "disagree": 0, "too_close_to_tell": 1}, "mean_difference": 0.21, "mean_absolute_difference_as_percent_of_the_mean_size": 9.8, "mean_absolute_difference_in_changes_between_members_as_percent_of_their_mean_size": null}, "ωB97M-V against r²SCAN+rVV10": {"on_each_member's_sign": {"agree": 2, "disagree": 0}, "on_each_pair's_order": {"agree": 0, "disagree": 0, "too_close_to_tell": 1}, "mean_difference": 0.11, "mean_absolute_difference_as_percent_of_the_mean_size": 5.1, "mean_absolute_difference_in_changes_between_members_as_percent_of_their_mean_size": null}, "RPBE against r²SCAN+rVV10": {"on_each_member's_sign": {"agree": 2, "disagree": 0}, "on_each_pair's_order": {"agree": 0, "disagree": 0, "too_close_to_tell": 1}, "mean_difference": 0.8, "mean_absolute_difference_as_percent_of_the_mean_size": 37.4, "mean_absolute_difference_in_changes_between_members_as_percent_of_their_mean_size": null}}}]}